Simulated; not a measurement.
{"formula": "Na5Cr3F14", "space_group": "P2_1/c", "property": "orbital make-up of the electronic states", "method": {"name": "r²SCAN+U (U = 1 eV on Cr), with Löwdin's projections of the states", "program": "our DFT code", "known_error": "In our tests on eleven compounds of Cr to Ni, VASP's U, which acts on other orbitals than our DFT code's, gave the d states 1 to 9 points more of the valence edge, in one made the lowest empty state another band's, and moved the d states' centre up by up to 0.4 eV and the anion's p down by up to 0.6 in the five where those were compared, while another choice of orbitals often changes a share by 10 to 60% of itself."}, "notes": ["Our DFT code projects the states on free atoms' orbitals, made orthogonal by Löwdin's method, and our own script averages over energy, so counts and shares are approximate.", "A shell's centre is the mean energy of the middle 80% of its filled states, over all its element's atoms, and its marks are the means around their 10% and 90% points. Its count includes its share of the bonds, so a formally empty shell has one too.", "What a shell has below the lowest energy that is counted, as in the 2s bands of N, O and F, is left out, so its count can be short.", "Energies are from the valence-band top, and states are counted down to −12 eV. A shell may have gaps between its marks, so its centre is a mean and needn't be a level. Weight in a distant band can pull a mark far out, and the centre too.", "The U lowers the filled states of the shell that it acts on and raises the empty ones, so these figures depend on its size.", "The shares of the highest filled and the lowest empty state are means over any states that are degenerate with them. Those within 0.3 eV can differ, since a flatter band nearby can outweigh that state.", "The rest of the states lies in shells that aren't named, such as most elements' outer s, or in no orbital, as between the atoms. Most metals' empty p shells aren't projected on, so their neighbours' counts and shares take in part of that weight.", "The remaining notes are on the crystal's structure and ground state.", "In our tests on five chlorides and bromides, the gap in r²SCAN with a U was up to 1.5 eV too narrow. We have tested no fluoride, whose gap may be several eV too narrow.", "r²SCAN+U can choose the wrong magnetic order, or give one to a crystal that really has none."], "caution": "The crystal's structure or ground state is in some doubt; see the notes after the results.", "values": {"filled_shells": {"Cr 3d": {"electrons_per_atom": 3.9, "centre_eV": -2.22, "lower_mark_eV": -5.6, "upper_mark_eV": -0.1}, "F 2p": {"electrons_per_atom": 5.7, "centre_eV": -3.63, "lower_mark_eV": -5.5, "upper_mark_eV": -2.3}}, "shares_within_0.3_eV_of_the_valence_band_top_percent": {"Cr 3d": 67, "F 2p": 29, "the rest": 4}, "shares_within_0.3_eV_of_the_conduction_band_bottom_percent": {"Cr 3d": 81, "F 2p": 11, "the rest": 8}, "shares_of_the_highest_filled_state_percent": {"Cr 3d": 66, "F 2p": 31, "the rest": 3}, "shares_of_the_lowest_empty_state_percent": {"Cr 3d": 81, "F 2p": 10, "the rest": 9}}, "structure": {"cell": {"a": 7.242, "b": 7.169, "c": 12.626, "beta": 124.38}, "sites": [["Na", "2a", 0, 0, 0], ["Na", "4e", 0.0101, 0.2314, 0.7361], ["Na", "4e", 0.4903, 0.6907, 0.2498], ["Cr", "2b", 0.5, 0, 0], ["Cr", "2c", 0, 0, 0.5], ["Cr", "2d", 0.5, 0, 0.5], ["F", "4e", 0.1052, 0.6601, 0.1431], ["F", "4e", 0.1491, 0.2097, 0.6086], ["F", "4e", 0.1819, 0.5038, 0.3842], ["F", "4e", 0.255, 0.5847, 0.0035], ["F", "4e", 0.3028, 0.0522, 0.3234], ["F", "4e", 0.4554, 0.5674, 0.63], ["F", "4e", 0.4811, 0.2478, 0.5495]], "relaxed_in": "r²SCAN+U (U = 1 eV on Cr)", "starting_structure": "a measured one from the Crystallography Open Database"}, "ground_state": {"method": "r²SCAN+U", "program": "our DFT code", "energy_above_hull_meV_per_atom": 6, "magnetic_order": "antiferromagnetic", "kind_of_order_is_decided_in_this_method": false}, "notes_on_the_results": {"notes": ["The remaining notes are on the crystal's structure and ground state.", "The magnetic order is undecided, since the lowest states are too close to rank with confidence.", "The gap depends on the order: in r²SCAN+U and on the same k-points, another state, with a net moment of 3.0 μB per formula unit, has a gap that is 0.06 eV narrower."]}, "run_times": {"this_property": ["Our DFT code, r²SCAN+U single point with density of states (44 atoms, 48 k-points, 384-point k-mesh for the density of states, spin-polarised): 6.9 min on 16 vCPUs (AMD EPYC)."]}}